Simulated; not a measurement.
{"series": "Re adatoms at steps of Re", "what_changes": "the step", "about": "These values are gathered from the members' own records, and the series may have further members that aren't given here. A pair of members is compared in the methods that have both. The methods disagree on it if two put it in opposite orders, each by more than any stated margin, and it's otherwise too close to tell if one is within that margin. Signs are counted likewise. A percentage is null where the mean size is within the margin. Agreement between methods doesn't show that they're right.", "quantities": [{"quantity": "barrier for hopping along the step's foot, in eV", "methods_and_checks": ["Plane-wave PAW in the DFT code. Sites and paths were searched on a learned potential that was corrected to each member's first method, and were converged in every semilocal one, while any hybrid's values are single points. The steps lie only four to six rows apart, and wider terraces weren't tried. That, the slab's thinness and its k-mesh can each move a small value by a large part of itself. A barrier for hopping is the highest saddle on the lowest route that was found from the adatom's lowest site to a copy of it, less that site's energy. Against 5 measured barriers along steps, r²SCAN+rVV10's median error is 35% (0.27 eV), and against 10 measured Ehrlich–Schwoebel barriers it is 0.15 eV (120% of their mean size), with 0.68 eV the worst. PBEsol's are 39% and 136%, and RPBE's 30% and 98%. Always guessing the median measured value would err by 18% and 0.05 eV (44%), so both miss our marks. It was noticed afterwards that one measured descent probably counts from a trap at the step's brink. Counted so, r²SCAN+rVV10's median error falls to 0.10 eV (85%), which still misses. Real steps have kinks, at which descent can be easier."], "members": [{"member": "a B step (with a triangular microfacet) of Re(0001)", "r²SCAN+rVV10": 0.56, "PBEsol": 0.597, "RPBE": 0.536}, {"member": "an A step (with a square microfacet) of Re(0001)", "r²SCAN+rVV10": 1.078, "PBEsol": 1.128, "RPBE": 1.069}], "agreement": {"margin": 0.02, "all methods": {"on_each_member's_sign": {"agree": 2, "disagree": 0}, "on_each_pair's_order": {"agree": 1, "disagree": 0}}, "PBEsol against r²SCAN+rVV10": {"on_each_member's_sign": {"agree": 2, "disagree": 0}, "on_each_pair's_order": {"agree": 1, "disagree": 0}, "mean_difference": 0.0435, "mean_absolute_difference_as_percent_of_the_mean_size": 5.3, "mean_absolute_difference_in_changes_between_members_as_percent_of_their_mean_size": 2.5}, "RPBE against r²SCAN+rVV10": {"on_each_member's_sign": {"agree": 2, "disagree": 0}, "on_each_pair's_order": {"agree": 1, "disagree": 0}, "mean_difference": -0.0165, "mean_absolute_difference_as_percent_of_the_mean_size": 2.0, "mean_absolute_difference_in_changes_between_members_as_percent_of_their_mean_size": 2.9}}}, {"quantity": "Ehrlich–Schwoebel barrier, by a hop, in eV", "methods_and_checks": ["Plane-wave PAW in the DFT code. Sites and paths were searched on a learned potential that was corrected to each member's first method, and were converged in every semilocal one, while any hybrid's values are single points. The steps lie only four to six rows apart, and wider terraces weren't tried. That, the slab's thinness and its k-mesh can each move a small value by a large part of itself. An Ehrlich–Schwoebel barrier is the descent's saddle less that of the terrace's hop. Against 5 measured barriers along steps, r²SCAN+rVV10's median error is 35% (0.27 eV), and against 10 measured Ehrlich–Schwoebel barriers it is 0.15 eV (120% of their mean size), with 0.68 eV the worst. PBEsol's are 39% and 136%, and RPBE's 30% and 98%. Always guessing the median measured value would err by 18% and 0.05 eV (44%), so both miss our marks. It was noticed afterwards that one measured descent probably counts from a trap at the step's brink. Counted so, r²SCAN+rVV10's median error falls to 0.10 eV (85%), which still misses. Real steps have kinks, at which descent can be easier."], "members": [{"member": "a B step (with a triangular microfacet) of Re(0001)", "r²SCAN+rVV10": 0.843, "PBEsol": 0.992, "RPBE": 0.771}, {"member": "an A step (with a square microfacet) of Re(0001)", "r²SCAN+rVV10": 0.764}]}, {"quantity": "Ehrlich–Schwoebel barrier, by exchange, in eV", "methods_and_checks": ["Plane-wave PAW in the DFT code. Sites and paths were searched on a learned potential that was corrected to each member's first method, and were converged in every semilocal one, while any hybrid's values are single points. The steps lie only four to six rows apart, and wider terraces weren't tried. That, the slab's thinness and its k-mesh can each move a small value by a large part of itself. An Ehrlich–Schwoebel barrier is the descent's saddle less that of the terrace's hop. Against 5 measured barriers along steps, r²SCAN+rVV10's median error is 35% (0.27 eV), and against 10 measured Ehrlich–Schwoebel barriers it is 0.15 eV (120% of their mean size), with 0.68 eV the worst. PBEsol's are 39% and 136%, and RPBE's 30% and 98%. Always guessing the median measured value would err by 18% and 0.05 eV (44%), so both miss our marks. It was noticed afterwards that one measured descent probably counts from a trap at the step's brink. Counted so, r²SCAN+rVV10's median error falls to 0.10 eV (85%), which still misses. Real steps have kinks, at which descent can be easier."], "members": [{"member": "a B step (with a triangular microfacet) of Re(0001)", "r²SCAN+rVV10": 0.318, "PBEsol": 0.286, "RPBE": 0.302}, {"member": "an A step (with a square microfacet) of Re(0001)", "r²SCAN+rVV10": 0.099}]}, {"quantity": "energy at the step's foot, from the terrace, in eV", "methods_and_checks": ["Plane-wave PAW in the DFT code. Sites and paths were searched on a learned potential that was corrected to each member's first method, and were converged in every semilocal one, while any hybrid's values are single points. The steps lie only four to six rows apart, and wider terraces weren't tried. That, the slab's thinness and its k-mesh can each move a small value by a large part of itself. It is negative where the step's foot binds the adatom more strongly than the terrace does. It wasn't checked against measurements."], "members": [{"member": "a B step (with a triangular microfacet) of Re(0001)", "r²SCAN+rVV10": -0.834, "PBEsol": -0.873, "RPBE": -0.63}, {"member": "an A step (with a square microfacet) of Re(0001)"}]}, {"quantity": "adsorption energy at the step's foot, in eV", "methods_and_checks": ["Plane-wave PAW in the DFT code. Sites and paths were searched on a learned potential that was corrected to each member's first method, and were converged in every semilocal one, while any hybrid's values are single points. The steps lie only four to six rows apart, and wider terraces weren't tried. That, the slab's thinness and its k-mesh can each move a small value by a large part of itself. An adsorption energy is from the clean slab and the free atom, and is negative where the atom binds. Against 26 measured adsorption energies of metal atoms, nearly all on metals, r²SCAN+rVV10's median error is 26% (0.53 eV; always guessing the measured median gives 15%), and it binds too strongly in 21. That misses our mark of 10%."], "members": [{"member": "a B step (with a triangular microfacet) of Re(0001)", "r²SCAN+rVV10": -7.068, "PBEsol": -7.897, "RPBE": -6.227}, {"member": "an A step (with a square microfacet) of Re(0001)", "r²SCAN+rVV10": -7.654, "PBEsol": -8.454, "RPBE": -6.813}], "agreement": {"margin": 0.02, "all methods": {"on_each_member's_sign": {"agree": 2, "disagree": 0}, "on_each_pair's_order": {"agree": 1, "disagree": 0}}, "PBEsol against r²SCAN+rVV10": {"on_each_member's_sign": {"agree": 2, "disagree": 0}, "on_each_pair's_order": {"agree": 1, "disagree": 0}, "mean_difference": -0.815, "mean_absolute_difference_as_percent_of_the_mean_size": 11.1, "mean_absolute_difference_in_changes_between_members_as_percent_of_their_mean_size": 4.9}, "RPBE against r²SCAN+rVV10": {"on_each_member's_sign": {"agree": 2, "disagree": 0}, "on_each_pair's_order": {"agree": 1, "disagree": 0}, "mean_difference": 0.841, "mean_absolute_difference_as_percent_of_the_mean_size": 11.4, "mean_absolute_difference_in_changes_between_members_as_percent_of_their_mean_size": 0.0}}}]}